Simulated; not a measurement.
{"formula": "BaSrNb4O12", "space_group": "P4/mmm", "property": "Seebeck coefficient against doping and temperature", "of": {"carriers": "electrons"}, "method": {"name": "Boltzmann equation at a constant relaxation time, on r²SCAN's bands with spin–orbit coupling", "program": "The DFT code and BoltzTraP2 26.3.1", "known_error": "In our only tests with gaps over 1 eV in r²SCAN, on three oxides and TiCoSb, whose gaps reach 2.2 eV, it fell short of all 14 measured coefficients, typically by a third."}, "notes": ["BoltzTraP2 interpolated the bands from 248 k-points that symmetry leaves distinct, and misses further points near the edges by about 1 meV.", "Each mass is that of one parabolic band with as many electrons and the same conductivity or Seebeck coefficient.", "The values without an axis are for grains of all orientations side by side.", "While one sign of carrier conducts, the coefficient depends on how the relaxation time changes with energy, and not on its length. The second set of values has scattering in proportion to the density of states, which in doped crystals missed measurements by more, nearly always falling short, and sometimes had the wrong sign.", "Doping only moves the Fermi level in the static crystal's bands, which is crude at 10²¹ per cm³. Phonon drag and polarons are left out, and whether the crystal can be so doped or so heated isn't calculated.", "The remaining notes are on the crystal's structure and ground state.", "The gap in r²SCAN is typically 20 to 30% too narrow, by our tests."], "values": {"net_doping_per_cm3": [1e+18, 1e+19, 1e+20, 1e+21], "seebeck_coefficient_microvolt_per_K": {"300 K": [-538, -344, -175, -61], "600 K": [-658, -461, -270, -107], "900 K": [-715, -517, -322, -140]}, "seebeck_coefficient_with_scattering_by_density_of_states_microvolt_per_K": {"300 K": [-438, -248, -100, -46], "600 K": [-568, -372, -192, -82], "900 K": [-645, -448, -259, -113]}, "seebeck_coefficient_by_axis_microvolt_per_K": {"a": {"300 K": [-537, -343, -174, -61], "600 K": [-658, -461, -270, -107], "900 K": [-715, -517, -322, -140]}, "c": {"300 K": [-539, -344, -175, -62], "600 K": [-659, -462, -271, -107], "900 K": [-716, -518, -322, -140]}}, "conductivity_over_relaxation_time_1e18_per_ohm_m_s": {"300 K": [0.057, 0.57, 5.7, 54], "600 K": [0.056, 0.56, 5.5, 53], "900 K": [0.054, 0.54, 5.4, 52]}, "conductivity_over_relaxation_time_by_axis_1e18_per_ohm_m_s": {"a": {"300 K": [0.057, 0.57, 5.7, 55], "600 K": [0.056, 0.56, 5.6, 53], "900 K": [0.054, 0.54, 5.4, 52]}, "c": {"300 K": [0.056, 0.56, 5.6, 54], "600 K": [0.055, 0.55, 5.5, 53], "900 K": [0.054, 0.54, 5.4, 52]}}, "fermi_level_above_the_conduction_band_bottom_eV": {"300 K": [-0.08, -0.02, 0.06, 0.21], "600 K": [-0.24, -0.12, 0.01, 0.2], "900 K": [-0.42, -0.25, -0.06, 0.18]}, "conductivity_mass_in_electron_masses": {"300 K": [0.49, 0.5, 0.5, 0.52], "600 K": [0.51, 0.51, 0.51, 0.53], "900 K": [0.52, 0.52, 0.52, 0.54]}, "seebeck_mass_in_electron_masses": {"300 K": [1.4, 1.4, 1.7, 2.1], "600 K": [1.8, 1.8, 1.9, 1.9], "900 K": [1.9, 1.9, 1.9, 1.8]}, "highest_power_factor_over_relaxation_time_1e10_W_per_m_K2_s": {"300 K": 24, "600 K": 64, "900 K": 100}, "doping_at_that_power_factor_per_cm3": {"300 K": 5e+20, "600 K": 6e+20, "900 K": 8e+20}, "seebeck_coefficient_at_that_power_factor_microvolt_per_K": {"300 K": -90, "600 K": -137, "900 K": -154}, "with_a_coefficient_of_at_least_100_microvolt_per_K": {"highest_power_factor_over_relaxation_time_1e10_W_per_m_K2_s": {"300 K": 23}, "doping_at_that_power_factor_per_cm3": {"300 K": 4e+20}, "seebeck_coefficient_at_that_power_factor_microvolt_per_K": {"300 K": -100}}, "gap_of_these_bands_eV": 1.84}, "structure": {"cell": {"a": 5.622, "c": 7.949}, "sites": [["Ba", "1a", 0, 0, 0], ["Sr", "1d", 0.5, 0.5, 0.5], ["Nb", "4i", 0, 0.5, 0.252], ["O", "2e", 0, 0.5, 0.5], ["O", "2f", 0, 0.5, 0], ["O", "8r", 0.2518, 0.2518, 0.2546]], "relaxed_in": "r²SCAN", "starting_structure": "a calculated one from the Materials Project"}, "ground_state": {"method": "r²SCAN", "program": "dft", "energy_above_hull_meV_per_atom": 86, "magnetic_order": "none"}, "notes_on_the_results": {"notes": ["The bands have a gap of 1.84 eV, against a gap of 1.88 eV without spin–orbit coupling.", "Within 0.3 eV of their bottom, the conduction bands have minima at Γ (one valley, shared by 2 bands), at Z (one valley, 0.11 eV higher), at Γ (one valley, 0.12 eV higher), at M (one valley, 0.15 eV higher) and further off at other points. Valleys with a barrier of under 15 meV between them count as one.", "The highest power factor is sought among the dopings of 10¹⁷ to 10²¹ per cm³ that give the coefficient the carriers' own sign, and leave the Fermi level within 0.5 eV of the gap. At 300 K its coefficient is under 100 μV/K in size, so the carriers' own conduction of heat would leave a poor thermoelectric."]}, "run_times": {"this_property": ["r²SCAN+SOC single point with band energies, 3 runs (18 atoms, 36 k-points): from 8 s (bands at 24 k-points) to 80 s (bands at 96 k-points) on 16 vCPUs, summing to 2.7 min.", "BoltzTraP2, band interpolation and Boltzmann transport (18 atoms, 14 bands, 248 irreducible k-points): 5 s on 4 vCPUs (Intel Xeon).", "BoltzTraP2, band interpolation and search for valleys (18 atoms, 14 bands, 248 irreducible k-points): 2 s on 4 vCPUs (Intel Xeon).", "Together these used 43 vCPU-minutes."]}}